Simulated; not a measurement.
{"formula": "C13H11Cl2N3O3", "space_group": "P2_1", "property": "relaxed structure and formation energy", "method": {"name": "r²SCAN+rVV10", "program": "dft", "known_error": "On molecular and organic crystals with hydrogen in our tests, none with a Hubbard U, it put 14 formation energies 0.1 eV per atom below their measured enthalpies, and made volumes 5% too small, on average. Its competing phases and elements may have used any of our builds. Put on one zero, their energies agreed within 0.13 meV per atom in nine of ten, but about one magnetic run in fifty ended in another state."}, "notes": ["The hull is built from a list of measured and predicted phases of these elements, in the same method. Most of those were relaxed by a learned potential and then loosely by DFT, which in a few left the potential's cell as it was.", "The formation energy leaves out zero-point energy, which matters with so much hydrogen, and in our tests those of compounds rich in N–H bonds lay 0.06 to 0.19 eV per atom below their measured enthalpies.", "The cohesive energy is relative to free atoms, and not to free molecules.", "An organic compound can lie far above the hull and still keep, since its bonds change only over high barriers.", "The groups are judged by their atoms' distances, and leave out bonds to metals.", "A label such as C1 counts that element's sites, in the structure's order.", "The formation energy is relative to graphite, H₂ molecules, O₂ molecules, N₂ molecules and Cl₂ molecules.", "Our list of phases has no other structure of this formula, so none was compared.", "In a crystal of molecules, the gap in r²SCAN+rVV10 was typically 35 to 45% narrower than by G₀W₀ in our tests."], "structure": {"cell": {"a": 3.731, "b": 13.213, "c": 13.198, "beta": 94.11}, "sites": [["C", "2a", 0.0433, 0, 0.3779], ["C", "2a", 0.0339, 0.4342, 0.1228], ["C", "2a", 0.0885, 0.5094, 0.1951], ["C", "2a", 0.1692, 0.338, 0.1449], ["C", "2a", 0.1573, 0.4729, 0.7201], ["C", "2a", 0.1831, 0.547, 0.7952], ["C", "2a", 0.2788, 0.4916, 0.2884], ["C", "2a", 0.3123, 0.3786, 0.7426], ["C", "2a", 0.3517, 0.316, 0.237], ["C", "2a", 0.3851, 0.8708, 0.596], ["C", "2a", 0.3553, 0.5239, 0.8889], ["C", "2a", 0.4114, 0.3929, 0.3096], ["C", "2a", 0.4815, 0.3636, 0.8387], ["H", "2a", 0.0298, 0.8489, 0.4329], ["H", "2a", 0.132, 0.1741, 0.5005], ["H", "2a", 0.1187, 0.948, 0.949], ["H", "2a", 0.036, 0.674, 0.3971], ["H", "2a", 0.0633, 0.6206, 0.7805], ["H", "2a", 0.3085, 0.3171, 0.6881], ["H", "2a", 0.2947, 0.7933, 0.5811], ["H", "2a", 0.3752, 0.5803, 0.9489], ["H", "2a", 0.4537, 0.2405, 0.2537], ["H", "2a", 0.3931, 0.7914, 0.1417], ["H", "2a", 0.4845, 0.5402, 0.4147], ["O", "2a", 0.0896, 0.2178, 0.5581], ["O", "2a", 0.1458, 0.0873, 0.3958], ["O", "2a", 0.3308, 0.5675, 0.3548], ["N", "2a", 0.1169, 0.9225, 0.4443], ["N", "2a", 0.3117, 0.9434, 0.5322], ["N", "2a", 0.4968, 0.9341, 0.0888], ["Cl", "2a", 0.0808, 0.1294, 0.8295], ["Cl", "2a", 0.1024, 0.2454, 0.0527]], "relaxed_in": "r²SCAN+rVV10", "before_relaxation": {"source": "a measured one from the Crystallography Open Database", "space_group": "P2_1", "cell": {"a": 3.887, "b": 13.638, "c": 13.231, "beta": 94.55}, "sites": [["C", "2a", 0.0257, 0, 0.3807], ["C", "2a", 0.0416, 0.4337, 0.1238], ["C", "2a", 0.11, 0.5082, 0.1922], ["C", "2a", 0.1637, 0.3413, 0.1482], ["C", "2a", 0.1685, 0.4729, 0.7177], ["C", "2a", 0.2112, 0.5449, 0.7907], ["C", "2a", 0.2997, 0.493, 0.2848], ["C", "2a", 0.3026, 0.3807, 0.7418], ["C", "2a", 0.3469, 0.322, 0.2391], ["C", "2a", 0.3799, 0.8769, 0.5963], ["C", "2a", 0.3806, 0.5227, 0.8832], ["C", "2a", 0.4171, 0.3978, 0.3081], ["C", "2a", 0.4706, 0.3666, 0.8367], ["H", "2a", 0.048, 0.8626, 0.432], ["H", "2a", 0.08, 0.186, 0.5082], ["H", "2a", 0.0844, 0.9455, 0.9378], ["H", "2a", 0.112, 0.691, 0.409], ["H", "2a", 0.1265, 0.6078, 0.7776], ["H", "2a", 0.2799, 0.3296, 0.6952], ["H", "2a", 0.3107, 0.8131, 0.5805], ["H", "2a", 0.4069, 0.5724, 0.9314], ["H", "2a", 0.4235, 0.2588, 0.2545], ["H", "2a", 0.4367, 0.805, 0.1483], ["H", "2a", 0.4567, 0.5506, 0.4015], ["O", "2a", 0.0408, 0.2192, 0.5595], ["O", "2a", 0.1096, 0.0846, 0.3997], ["O", "2a", 0.3599, 0.5698, 0.3478], ["N", "2a", 0.1075, 0.9248, 0.4455], ["N", "2a", 0.2986, 0.9469, 0.5348], ["N", "2a", 0.4918, 0.9353, 0.0921], ["Cl", "2a", 0.0413, 0.1254, 0.8368], ["Cl", "2a", 0.0791, 0.2474, 0.0609]]}}, "values": {"formation_energy_eV_per_atom": -0.214, "energy_above_hull_meV_per_atom": 311, "cohesive_energy_eV_per_atom": 4.95, "band_gap_eV": 2.22, "gap_is_direct": true, "least_direct_gap_eV": 2.22, "density_g_per_cm3": 1.68, "volume_Å3_per_atom": 10.14, "magnetic_order": "none", "covalent_groups_of_non_metals_per_formula_unit": {"C13H9Cl2N3O2": 1, "H2O": 1}, "dimensions_of_bonding": 0, "is_polar": true, "nearest_neighbours_Å": {"H–O": 0.97, "H–N": 1.03, "C–H": 1.08, "C–O": 1.23, "C–N": 1.29, "C–C": 1.38, "C–Cl": 1.73}, "neighbours": {"C1": "1 O at 1.23 Å, 1 N at 1.36 Å and 1 C at 1.49 Å", "C2, C6, C8 and C9": "1 H at 1.08 to 1.09 Å and 2 C at 1.38 to 1.40 Å (C–C–C 118 to 120°)", "C3 and C4": "2 C at 1.38 to 1.40 Å (122° apart) and 1 Cl at 1.73 Å", "C5 and C12": "3 C at 1.39 to 1.49 Å", "C7": "1 O at 1.34 Å and 2 C at 1.40 and 1.42 Å", "C10, C11 and C13": "1 H at 1.09 Å, 1 N at 1.29 to 1.33 Å and 1 C at 1.39 to 1.44 Å (N–C–C 119 to 124°)", "H1": "1 N at 1.03 Å, facing 1 O at 1.79 Å (N–H···O 167°)", "H2 and H4": "1 O at 0.97 to 0.98 Å, facing 1 O at 1.80 to 1.89 Å (O–H···O 160 to 172°)", "H3, H5, H6, H7, H8, H9 and H10": "1 C at 1.08 to 1.09 Å", "H11": "1 O at 1.01 Å, facing 1 N at 1.62 Å (O–H···N 147°)", "O1": "2 H at 0.97 and 0.98 Å (104° apart)", "O2": "1 C at 1.23 Å", "O3": "1 H at 1.01 Å and 1 C at 1.34 Å", "N1": "1 H at 1.03 Å, 1 N at 1.35 Å and 1 C at 1.36 Å (N–N–C 118°)", "N2": "1 C at 1.29 Å and 1 N at 1.35 Å (C–N–N 119°)", "N3": "2 C at 1.33 Å (117° apart)", "Cl1 and Cl2": "1 C at 1.73 Å"}, "lowest_mixture_of_other_formulas": [{"formula": "NH4Cl", "space_group": "P-43m", "share_of_atoms": 0.375, "formation_energy_eV_per_atom": -0.706, "structure_is_from": "the Materials Project"}, {"formula": "C", "share_of_atoms": 0.359}, {"formula": "NH4HCO3", "space_group": "Pccn", "share_of_atoms": 0.156, "formation_energy_eV_per_atom": -0.965, "structure_is_from": "the Materials Project"}, {"formula": "C3H3O3N3", "space_group": "C2/c", "share_of_atoms": 0.062, "formation_energy_eV_per_atom": -0.711, "structure_is_from": "the Materials Project"}, {"formula": "CO2", "space_group": "Pa-3", "share_of_atoms": 0.047, "formation_energy_eV_per_atom": -1.384, "structure_is_from": "the Materials Project"}], "energy_above_that_mixture_meV_per_atom": 311}, "measured": ["Measured at 298 K: a = 3.887 Å, b = 13.638 Å, c = 13.231 Å and β = 94.55° (Acta Crystallographica E, 2006; COD 2210786). The relaxed volume is 7.2% smaller. In the measured cell, the relaxed fractional coordinates put every atom but H within 0.21 Å of its measured place, and every H within 0.39 Å. A measured place of H is often rough, above all where it was found with X-rays, which hardly see H and put it too near the atom that it is bonded to."], "notes_on_the_results": {"notes": ["DFT reaches this structure both by itself and after a learned potential has taken the relaxation's first steps. No distortion of lower symmetry was looked for, except any that an order of spins or orbitals brings, so the crystal may be unstable against one.", "Its volume ends 7% smaller than in the measured structure from which it began. The calculation leaves out thermal and zero-point expansion.", "The strongest bonds, judged by their lengths, form separate C₁₃H₉O₂N₃Cl₂ and H₂O groups, and the shortest contact between those is H–O at 1.79 Å. Between atoms other than H it is O–O at 2.77 Å.", "No moments survive from a start with parallel spins.", "The band gap is direct, at the zone-boundary point k = (0, 0, 0.5). Here k is in the reciprocal axes of the conventional cell."]}, "run_times": {"relaxation_and_ground_state": ["The learned potential PET-MAD, first guess at the structure, which DFT may not use (64 atoms): 49 s on 4 vCPUs (AMD EPYC).", "r²SCAN+rVV10 single point, 2 runs (64 atoms, 20 k-points, spin-polarised): 28 to 39 s each on 16 vCPUs (Intel Xeon).", "r²SCAN+rVV10 relaxation, 5 runs (64 atoms): from 10 s (20 k-points, 2 steps) to 93 s (20 k-points, 15 steps) on 16 vCPUs, summing to 3.9 min.", "r²SCAN+rVV10 single point with band energies, 2 runs (64 atoms, 20 k-points): 47 s (bands at 68 k-points) and 50 s (bands at 29 k-points) on 16 vCPUs (Intel Xeon).", "Together these used 1.8 vCPU-hours."]}}